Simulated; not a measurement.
{"formula": "AgCSO3F3", "space_group": "R-3", "property": "surface energy and band edges", "of": {"face": "(0 0 0 1)", "termination": "3 F, with C at 0.44 Å beneath it as cut"}, "method": {"name": "r²SCAN+rVV10 on a slab, with HSE06 for the band edges that are marked so", "program": "dft", "known_error": "In our tests on ten faces, ionisation energies were on average 0.4 eV off in HSE06 and 0.8 in r²SCAN, and up to 1.1 and 1.7 too low (MgO), and seven faces' affinities 0.3 and 0.4 eV off on average, and up to 0.9 and 1.2; the surface energy is untested."}, "notes": ["Layers, chains or molecules can stay where the learned potential left them, with forces under the limit, so the outer atoms' moves are unsure.", "The cut breaks no bond between nearest neighbours.", "The slab is bare and stoichiometric. A learned potential (PET-OMat) chose its cut and starting positions, from which r²SCAN+rVV10 relaxed it, with its middle held. A reconstruction may have been missed.", "The remaining notes are on the crystal's structure and ground state.", "r²SCAN+rVV10 puts Cu's and Ag's filled d levels too high, so such a compound's gap is typically 0.8 to 1.5 eV too narrow, and can close."], "structure": {"cell": {"a": 5.147, "c": 32.538}, "sites": [["Ag", "6c", 0, 0, 0.1654], ["C", "6c", 0, 0, 0.3831], ["S", "6c", 0, 0, 0.4399], ["O", "18f", 0.0072, 0.2784, 0.451], ["F", "18f", 0.0277, 0.2562, 0.6304]], "relaxed_in": "r²SCAN+rVV10", "starting_structure": "a measured one from the Crystallography Open Database", "slab": {"atoms": 36, "thickness_A": 21.7, "surface_cell": {"a": 5.15, "b": 5.15, "gamma": 120.0}}}, "values": {"surface_energy_J_per_m2": 0.076, "cleavage_energy_meV_per_A2": 9.5, "ionisation_energy_eV": 6.87, "electron_affinity_eV": 3.54, "ionisation_energy_hse06_eV": 7.87, "electron_affinity_hse06_eV": 3.15, "gap_at_face_eV": 3.33, "tensile_surface_stress_averaged_over_directions_N_per_m": 0.0, "outer_atoms_move_out_from_slab_middle_A": {"F": 0.01}}, "ground_state": {"method": "r²SCAN+rVV10", "program": "dft", "energy_above_hull_meV_per_atom": 127, "magnetic_order": "none"}, "notes_on_the_results": {"notes": ["The remaining notes are on the crystal's structure and ground state.", "Its volume ends 6% smaller than in the measured structure from which it began. The calculation leaves out thermal and zero-point expansion."]}, "run_times": {"this_property": ["The learned potential PET-OMat, first guess at the structure, which DFT may not use (18 atoms): 9 s on 4 vCPUs (AMD EPYC).", "The learned potential PET-OMat, screening and relaxations of candidate slabs, 4 runs: from 63 s (at most 128 atoms, 1 face) to 14 min (at most 128 atoms, 14 faces) on 16 vCPUs (AMD EPYC), summing to 29 min.", "r²SCAN+rVV10 relaxation in a fixed cell, 8 runs (cell with vacuum): from 8 s (18 atoms, 16 k-points, 6 steps) to 2.0 min (90 atoms, 8 k-points, 12 steps) on 16 vCPUs (AMD EPYC), summing to 8.9 min.", "r²SCAN+rVV10 single point, 5 runs (18 atoms): from 7 s (16 k-points, cell with vacuum) to 17 s (48 k-points) on 4 vCPUs (AMD EPYC), summing to 60 s.", "r²SCAN+rVV10 single point, 10 runs (cell with vacuum): from 10 s (36 atoms, 16 k-points) to 54 s (126 atoms, 6 k-points) on 16 vCPUs (AMD EPYC), summing to 4.8 min.", "r²SCAN+rVV10 single point with band energies, 4 runs (cell with vacuum): from 16 s (36 atoms, 16 k-points, bands at 14 k-points) to 2.2 min (126 atoms, 6 k-points, bands at 17 k-points) on 16 vCPUs (AMD EPYC), summing to 5.0 min.", "r²SCAN+rVV10 single point with band energies, 2 runs (18 atoms, bands at 1 k-point): 7 s (25 k-points) and 8 s (32 k-points) on 4 vCPUs (AMD EPYC).", "HSE06 single point with band energies (18 atoms, 25 k-points, bands at 1 k-point): 17 s on 16 vCPUs (AMD EPYC).", "HSE06 single point, 4 runs (cell with vacuum): from 12 s (18 atoms, 9 k-points) to 3.1 min (90 atoms, 4 k-points) on 16 vCPUs (AMD EPYC), summing to 6.5 min.", "Together these used 15 vCPU-hours.", "These runs were for 4 cuts of its faces together."]}}